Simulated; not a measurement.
{"formula": "Ho2SbO2", "space_group": "I4/mmm", "property": "surface energy and work function", "of": {"face": "(1 0 3)", "termination": "O, with Ho2Sb at 0.72 Å beneath it as cut"}, "method": {"name": "r²SCAN on a slab", "program": "our DFT code", "known_error": "In our r²SCAN tests, work functions were 0.2 eV too low on average and up to 0.7 (37 faces of 16 crystals), and five elements' mean surface energies within 21% of measurement; compounds' are untested."}, "notes": ["The surface stress is rough: in our test on one face of a metal, it went from 0.8 to 1.9 N/m with the mesh and the thickness.", "The cut breaks 12.0 Ho–Sb (3.48 Å), 6.0 Ho–Ho (3.48 Å) and 6.0 Ho–O (2.20 Å) bonds per nm², for the two new faces together.", "The slab is bare and stoichiometric. A learned potential (PET-OMat) chose its cut and starting positions, from which r²SCAN relaxed it. A reconstruction may have been missed, and no other thickness was tried.", "The values leave out spin–orbit coupling.", "The remaining notes are on the crystal's structure and ground state.", "Ho is calculated as trivalent, with its 4f electrons held in the core, so their moment and levels are left out. Its PAW file is pslibrary's, regenerated with an added f projector that was set by agreement with VASP.", "The ground state's values with spin–orbit coupling are our DFT code's without it, plus the changes that VASP finds in r²SCAN, since our DFT code can't add it with our PAW files that hold 4f electrons in the core."], "caution": "Some of these results are doubtful; see the notes after them.", "structure": {"cell": {"a": 3.81, "c": 13.201}, "sites": [["Ho", "4e", 0, 0, 0.3337], ["Sb", "2a", 0, 0, 0], ["O", "4d", 0, 0.5, 0.25]], "relaxed_in": "r²SCAN", "starting_structure": "a calculated one from the Materials Project", "slab": {"atoms": 25, "thickness_A": 14.4, "surface_cell": {"a": 3.81, "b": 8.94, "gamma": 102.3}}}, "values": {"surface_energy_J_per_m2": 0.91, "work_function_eV": 3.82, "tensile_surface_stress_averaged_over_directions_N_per_m": 2.1, "outer_atoms_move_out_from_slab_middle_A": {"O": 0.06}}, "ground_state": {"method": "r²SCAN", "program": "our DFT code", "energy_above_hull_meV_per_atom": 0, "magnetic_order_without_4f_moments": "none"}, "notes_on_the_results": {"notes": ["The final run, on a finer mesh than the relaxation's, leaves forces of up to 0.09 eV/Å, so the moves are rough."]}, "run_times": {"this_property": ["The learned potential PET-OMat, first guess at the structure, which DFT may not use (5 atoms): 7 s on 4 vCPUs (AMD EPYC).", "The learned potential PET-OMat, screening and relaxations of candidate slabs, 3 runs (at most 112 atoms): from 38 s (1 face) to 4.4 min (12 faces) on 16 vCPUs (AMD EPYC), summing to 5.7 min.", "Our DFT code, r²SCAN relaxation in a fixed cell, 4 runs (cell with vacuum): from 20 s (20 atoms, 50 k-points, 6 steps) to 2.0 min (40 atoms, 30 k-points, 7 steps) on 16 vCPUs (AMD EPYC), summing to 4.1 min.", "Our DFT code, r²SCAN single point, 6 runs: from 27 s (20 atoms, 120 k-points, cell with vacuum) to 82 s (40 atoms, 64 k-points, cell with vacuum) on 16 vCPUs (AMD EPYC), summing to 4.4 min.", "Our DFT code, r²SCAN single point (5 atoms, 2,415 k-points): 75 s on 4 vCPUs (AMD EPYC).", "Together these used 3.9 vCPU-hours.", "These runs were for 4 cuts of its faces together."]}}